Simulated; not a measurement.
{"formula": "Hf2TaGa2", "space_group": "P4/mbm", "property": "magnetic ground state among collinear orders", "method": {"name": "r²SCAN", "program": "dft", "known_error": "On metals with no moment on V to Ni or in an f shell in our tests, it told rightly whether a magnet has a net moment or is an antiferromagnet in 4 of 7, gave moments to 7 of 18 that have no magnetic order, and made weak magnets' moments several times too large. Its competing phases and elements may have used any of our builds. Put on one zero, their energies agreed within 0.13 meV per atom in nine of ten, but about one magnetic run in fifty ended in another state."}, "notes": ["The moments are spins alone, and a site's is that within a sphere whose radius is about 0.4 of its atom's shortest bond.", "The values with spin–orbit coupling rest on a further run, with no atom moved and the spins started along c. All the others leave it out.", "The magnetic orders were compared without spin–orbit coupling, which is strong on Ta, and can change which is lowest."], "caution": "Some of these results are doubtful; see the notes after them.", "structure": {"cell": {"a": 7.058, "c": 3.648}, "sites": [["Hf", "4g", 0.1774, 0.6774, 0], ["Ta", "2b", 0, 0, 0.5], ["Ga", "4h", 0.3748, 0.8748, 0.5]], "relaxed_in": "r²SCAN", "starting_structure": "a calculated one from the Alexandria database"}, "values": {"magnetic_order": "antiferromagnetic", "kind_of_order_is_decided_in_this_method": false, "net_moment_μB_per_formula_unit": 0.0, "site_moments_μB": {"Ta": [0.31, -0.31]}, "with_spin_orbit": {"sizes_of_spin_moments_μB": {"Ta": 0.36}}, "without_it_on_the_same_k_points": {"sizes_of_spin_moments_μB": {"Ta": 0.37}}}, "ground_state": {"method": "r²SCAN", "program": "dft", "energy_above_hull_meV_per_atom": 56}, "notes_on_the_results": {"notes": ["The magnetic order is undecided, since the lowest states are too close to rank with confidence. The values are for one of them. Spins are opposed in all of the Ta–Ta pairs at 3.65 Å and in none at 4.99 Å. The spins form alternating (001) layers, 3.6 Å apart. Only some starts reach its moments, and DFT often gives such a metal moments that the real one lacks, so this one's may not be real.", "This is the lowest state found from ten collinear starts. With the two compared states relaxed and with the full k-points, this state lies 3.2 meV per Ta below the state without moments."]}}